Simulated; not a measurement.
{"material": "amorphous Si₃₃Te₄₉Se₁₈", "nominal_atomic_percent": {"Se": 18.0, "Si": 33.0, "Te": 49.0}, "how_its_cells_were_made": "A learned potential (a NEP) cooled 6 melts of about 100 atoms (starting temperature 1200 K) at 0.7 K/ps, under 0.3 GPa, and another, PET-MAD, annealed them. VASP, in r²SCAN+rVV10 without spin, then relaxed each glass's atoms and volume at 0 K. The melts were cooled under a load, which was chosen to bring six trial glasses near their measured densities. So fast a quench leaves more disorder than a real glass has, and the composition may really crystallise or unmix.", "cell": "Number 4 of 6. One cell's values scatter about the glass's.", "atoms_in_the_cell": {"Se": 18, "Si": 33, "Te": 49}, "structure": {"method": "A learned potential's quench, last relaxed in r²SCAN+rVV10 by our DFT code.", "cubic_cell_side_angstrom": 15.157, "positions_angstrom": {"Se": [[0.8, 1.44, 14.0], [11.42, 11.52, 4.15], [4.32, 1.25, 11.39], [3.36, 5.66, 2.2], [2.46, 10.58, 12.77], [5.94, 5.34, 5.08], [12.15, 8.05, 2.74], [6.72, 5.79, 1.3], [4.83, 8.52, 4.13], [13.54, 11.75, 11.46], [5.43, 12.65, 8.02], [4.29, 2.58, 15.12], [3.5, 9.36, 7.44], [7.52, 12.75, 1.93], [11.86, 0.1, 4.33], [1.78, 1.44, 2.21], [2.32, 6.07, 5.74], [10.64, 13.73, 1.45]], "Si": [[1.71, 7.27, 2.19], [6.64, 7.55, 5.13], [5.22, 8.68, 8.75], [10.41, 13.55, 3.73], [13.31, 7.71, 0.74], [12.41, 15.01, 2.11], [15.08, 1.03, 0.91], [0.76, 7.08, 4.36], [1.41, 14.61, 7.85], [5.36, 1.47, 13.42], [12.68, 9.89, 12.58], [8.4, 13.92, 4.99], [9.68, 7.53, 14.98], [12.24, 11.27, 9.63], [11.02, 11.44, 6.4], [4.26, 9.29, 12.45], [8.8, 6.58, 1.85], [8.75, 0.53, 13.56], [6.04, 14.07, 4.61], [12.0, 5.93, 3.71], [11.51, 3.43, 10.17], [3.51, 11.64, 7.27], [2.65, 1.02, 0.14], [12.76, 9.1, 8.89], [7.11, 0.79, 7.52], [6.39, 1.63, 10.44], [5.29, 14.58, 6.78], [6.81, 14.81, 1.42], [4.06, 6.38, 4.27], [13.81, 1.97, 8.54], [6.28, 6.86, 14.45], [3.62, 7.11, 11.78], [5.72, 14.63, 14.54]], "Te": [[9.77, 11.25, 10.35], [3.34, 13.83, 14.58], [11.05, 0.26, 12.64], [1.68, 12.33, 8.85], [10.16, 4.56, 2.57], [14.38, 5.05, 4.07], [8.72, 8.24, 3.79], [0.13, 0.38, 9.82], [0.11, 6.17, 0.58], [14.65, 2.15, 6.18], [8.9, 1.13, 5.82], [15.15, 10.27, 2.66], [11.12, 8.97, 6.98], [14.93, 8.1, 8.21], [7.35, 8.35, 7.44], [3.42, 0.95, 7.53], [7.82, 14.87, 9.71], [5.95, 10.1, 10.72], [4.48, 5.43, 13.44], [12.65, 12.86, 7.75], [5.4, 9.2, 14.75], [15.11, 9.23, 5.37], [5.09, 12.06, 3.5], [7.48, 13.55, 13.1], [13.82, 9.98, 14.87], [11.83, 6.38, 14.36], [14.46, 13.8, 1.34], [12.24, 7.9, 11.09], [8.49, 1.47, 0.73], [9.48, 10.0, 0.23], [1.23, 9.38, 10.64], [15.15, 14.64, 5.76], [2.44, 9.6, 1.61], [2.71, 12.3, 5.03], [8.61, 12.08, 6.75], [13.8, 4.3, 9.51], [9.33, 4.68, 7.07], [7.5, 2.65, 12.57], [11.93, 5.34, 6.16], [12.91, 2.21, 1.31], [10.54, 11.28, 13.11], [6.34, 3.07, 8.39], [1.12, 6.98, 11.95], [4.53, 6.4, 9.54], [9.67, 5.14, 9.74], [8.33, 6.83, 12.99], [5.57, 0.93, 3.19], [11.38, 1.33, 8.84], [11.6, 2.94, 12.72]]}}, "density": {"method": "The volume that VASP's r²SCAN+rVV10 gave after the learned potential's quench.", "known_error": "It was about 4% under the measured density in 32 chalcogenide glasses and films.", "g_per_cm3": 4.1}, "thermal_conductivity": {"method": "Calculated by the harmonic theory of Allen and Feldman, in r²SCAN+rVV10 without spin, by our plane-wave PAW DFT code. That relaxed the cell's atoms again at its volume, to 0.003 eV/Å, and found its force constants by perturbation theory, at 300 eV and Γ. They were interpolated to 4×4×4 wavevectors. The long-ranged forces of the Born charges are left out in this cell, where the filled and empty levels at that k-point, which may be a defect's, lie within 0.5 eV, and the levels there are smeared by 0.05 eV. A mode's diffusivity sums its couplings to the others by the heat flux, and we gave that sum's delta function a Gaussian's standard deviation of 0.38 meV, which is four spacings of the lower half of the modes. The modes have Bose–Einstein statistics, and the structure is frozen at every temperature. Anharmonicity, the long free paths of sound waves, any electrons' heat and a film's interfaces are left out.", "known_error": "It usually reads low, and it failed its check on changes. For about 35 chalcogenide glasses and films at room temperature, it gave a median of about 0.75 of the measured value, and 0.6 to 1.15 for eight in ten. Most bulk selenides read about 0.7, as did Ge₂Sb₂Te₅, the best-measured film, while one laboratory's films and two Te-rich glasses mostly read high. It followed the changes among bulk Ge–Ga–Se glasses, but among like tellurides it did worse than assuming none. Other temperatures are unchecked, and many such glasses soften or crystallise below 600 K.", "cautions": ["Some of these results are doubtful; see the notes after them."], "at_300_k_w_per_m_k": 0.128, "along_x_y_and_z_at_300_k_w_per_m_k": [0.169, 0.0609, 0.153], "by_temperature_w_per_m_k": {"100 K": 0.112, "150 K": 0.119, "200 K": 0.123, "250 K": 0.126, "300 K": 0.128, "400 K": 0.129, "500 K": 0.13, "600 K": 0.131}, "notes_on_the_results": {"cautions": ["In this cell, some interpolated modes away from Γ are imaginary, and are left out."]}}, "run_times": ["r²SCAN+rVV10 relaxation, perturbation theory and Allen–Feldman sums in our DFT code (100 atoms): 1,022 s on 16 vCPUs (AMD EPYC)."]}